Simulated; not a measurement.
{"formula": "La2RhPdAs2O2", "space_group": "P-4m2", "property": "electric field gradients and quadrupole couplings", "method": {"name": "r²SCAN", "program": "dft", "known_error": "In our tests on 74 crystals, 83 quadrupole couplings of various elements lay typically 10% from the measured ones, and within 25% four times in five, though small ones can be far off."}, "notes": ["The gradients are for atoms at rest. Vzz is the tensor's principal value of largest size. A coupling is the size of eQVzz/h, for the isotope's tabulated quadrupole moment Q (Stone, IAEA, INDC(NDS)-0833, 2021). A site's number counts its element's sites in the structure's order."], "caution": "Some of these results are doubtful; see the notes after them.", "structure": {"cell": {"a": 4.196, "c": 8.438}, "sites": [["La", "2g", 0, 0.5, 0.3619], ["Rh", "1a", 0, 0, 0], ["Pd", "1b", 0.5, 0.5, 0], ["As", "2g", 0, 0.5, 0.8475], ["O", "1c", 0.5, 0.5, 0.5], ["O", "1d", 0, 0, 0.5]], "relaxed_in": "r²SCAN", "starting_structure": "a calculated one from the Open Quantum Materials Database"}, "values": {"sites": {"La": {"Vzz_1e21_V_per_m2": 8.25, "asymmetry": 0.12, "isotope": "139La", "quadrupole_coupling_size_MHz": 41.1, "highest_NQR_line_MHz": 8.79}, "Rh": {"Vzz_1e21_V_per_m2": 3.05, "asymmetry": 0.0}, "Pd": {"Vzz_1e21_V_per_m2": null}, "As": {"Vzz_1e21_V_per_m2": 1.61, "asymmetry": 0.18, "Vzz_axis": "at right angles to c", "isotope": "75As", "quadrupole_coupling_size_MHz": 12.1, "highest_NQR_line_MHz": 6.07}, "O1": {"Vzz_1e21_V_per_m2": 0.6, "asymmetry": 0.0, "isotope": "17O", "quadrupole_coupling_size_MHz": 0.369, "highest_NQR_line_MHz": 0.111}, "O2": {"Vzz_1e21_V_per_m2": 0.57, "asymmetry": 0.0, "isotope": "17O", "quadrupole_coupling_size_MHz": 0.354, "highest_NQR_line_MHz": 0.106}}}, "ground_state": {"method": "r²SCAN", "program": "dft", "energy_above_hull_meV_per_atom": 16, "magnetic_order": "none"}, "notes_on_the_results": {"notes": ["In 10²¹ V/m², Vzz comes out as +6.05 (asymmetry 0.00) at Pd. That isn't given as a value, since it's what is left of large parts that cancel, on which our codes have disagreed.", "By Löwdin's projections, As's p orbital along the axis of Vzz holds 1.23 electrons, and the two across it 1.21 each on average. These counts move charge from anions to cations, so they compare only between sites with like neighbours, and to about 0.03 electron. In our tests an imbalance of under 0.2 electron followed the gradient poorly.", "At La, Rh, O1 and O2, a coarser mesh of k-points may change the gradient by up to a quarter, or by 0.04 × 10²¹ V/m² where it is small."]}, "run_times": {"this_property": ["r²SCAN single point with electric field gradients (8 atoms, 2,700 k-points): 25 s on 16 vCPUs (AMD EPYC).", "r²SCAN single point with electric field gradients (8 atoms, 1,210 k-points): 38 s on 4 vCPUs (AMD EPYC).", "r²SCAN single point (8 atoms, 576 k-points): 29 s on 4 vCPUs (AMD EPYC).", "Together these used 11 vCPU-minutes."]}}